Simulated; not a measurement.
{"formula": "Si", "space_group": "Fd-3m", "property": "point defect", "of": {"defect": "interstitial Pd"}, "method": {"name": "DD-RSH-CAM supercell at one k-point, with the atoms relaxed from where r²SCAN left them after a search in PBEsol, and corrected for its size, with r²SCAN's changes of energy in a larger supercell of 128 atoms", "program": "VASP 6.6.1, with our DFT code for the band gap and the permittivities, our DFT code for the step to the valence-band top, and pydefect 0.10.1 for the correction", "known_error": "Only four levels of V to Ni in semiconductors were checked, which were 0.5 eV from measured ones on average and up to 1.2; those tests had no larger supercell, no relaxation in the hybrid and no 4d or 5d guest. This method failed a later check on impurities in Si. It missed 2 of 9 measured levels, and we allowed at most a fifth. With each missed one put at a band edge, it was off by 11% of the gap on average, and a guess of mid-gap by 25%. That leaves out 24 more, which it hadn't settled or hadn't been run for. Any check of this hybrid's levels against measurement, here or in the notes, used r²SCAN's step from the supercell's highest filled level to the valence-band top. None was repeated with the hybrid's own step, which is used here. That step is calculated in our DFT code, and is taken to be the same in VASP."}, "notes": ["Charges from +4 to 0 were calculated, in a supercell of 54 atoms whose images lie 11.5 Å apart. There, at one mean-value k-point, away from Γ, VASP relaxed ten defect structures with PBEsol, and then, with r²SCAN, the best at each charge that the defect held. A relaxation stops, often at its first step in the second functional, once it is predicted to gain under 4 meV more in the first or 8 meV in the second, and that gain is counted. One that runs out of steps may have up to 50 meV left. The size correction (after Kumagai and Oba) uses a static permittivity of 11.7.", "Only its likeliest places were calculated, so a lower one may have been missed. Only the nearest neighbours are listed, so longer bonds may be left out."], "caution": "Some of these results are doubtful; see the notes after them.", "values": {"host_band_gap_eV": 1.08, "stable_charges": [0], "further_charges_may_be_stable": true, "transition_levels": []}, "structure": {"origin_choice": 2, "cell": {"a": 5.444}, "sites": [["Si", "8a", 0.125, 0.125, 0.125]], "relaxed_in": "r²SCAN", "starting_structure": "a measured one from the Crystallography Open Database"}, "ground_state": {"method": "r²SCAN", "program": "our DFT code", "energy_above_hull_meV_per_atom": 0, "magnetic_order": "none"}, "notes_on_the_results": {"notes": ["VASP then relaxed the perfect cell and five of the defect's structures in DD-RSH-CAM, on the same lattice. The perfect cell's atoms hardly moved. The valence-band top is the perfect cell's highest level, moved by DD-RSH-CAM's own step from its k-point to the true top, and the gap of 1.1 eV is DD-RSH-CAM's by our DFT code. The step from the perfect cell's highest filled level to the valence-band top is 0.21 eV, by two DD-RSH-CAM runs in our DFT code on r²SCAN's structures: the perfect supercell at its one k-point, and the crystal's own cell on a k-mesh. Having only one k-point shifts that level, usually downwards through the exact exchange, and counting the step from it cancels that error. DD-RSH-CAM's share of exact exchange falls from 100% at short range to 8% at long range, which is the inverse of the crystal's electronic permittivity, and is half way between at 0.4 Å.", "With r²SCAN, VASP also relaxed the states that are stable or nearly so in a larger supercell, of 128 atoms whose images lie 15.4 Å apart, and corrected them likewise. That changed their energies by 0.00 eV at +1 and −0.01 eV at 0. DD-RSH-CAM wasn't run in that cell, and its energies at those charges are given the same changes.", "The defect is neutral at every Fermi level, with no level found in the gap. No positive state was found to be stable in the gap (though the crossing (+1/0) lies only 0.04 eV inside the valence band). No negative state was found to be stable in the gap.", "Counting from the valence-band top, the study from r²SCAN's energies, in HSE06's gap of 1.1 eV, has no level in the gap.", "At a charge of 0, it has 10 Si at 2.44 to 2.77 Å.", "At a charge of +2 it can rearrange, but the best such structure that was found misses being stable by 0.09 eV where it comes nearest: it has 6 Si at 2.37 to 2.41 Å.", "The defect's own relaxation in DD-RSH-CAM gained 0.01 eV at +4, 0.00 eV at +3, 0.01 eV at +2, 0.01 eV at +1 and 0.01 eV at 0.", "Where Pd has a partly filled d or f shell, its levels are less sure, since its starting structures and spins come from semilocal functionals, and a hybrid too can misplace such a shell. No run was made at a negative charge, since the search stops where PBEsol shows no level of the defect's own for more electrons, so such a state isn't ruled out.", "The functionals r²SCAN, HSE06 and DD-RSH-CAM agree that this defect stays neutral, with no donor or acceptor level. Further charges may be stable in each. These results aren't independent: each hybrid starts from r²SCAN's structures and spins and tries no other charge, and r²SCAN takes HSE06's band edges. In this comparison DD-RSH-CAM's valence-band top rests on its own step from the supercell's k-point, and HSE06's on r²SCAN's, which can by itself part their levels.", "The remaining notes are on the crystal's structure and ground state.", "At its size, the gap in r²SCAN is typically 20 to 40% too narrow, by our tests, and can be under half the real one."]}, "run_times": {"this_property": ["Our DFT code, r²SCAN DFPT permittivity and Born charges with their ground state (2 atoms, 7×7×7 k-mesh, 12×12×12 k-mesh for the density and further k-points of its own for the field's response): 10 s on 4 vCPUs (Intel Xeon).", "Our DFT code, RPA@r²SCAN dielectric matrix at one q-point with its ground state (2 atoms, 2×2×2 k-mesh, 362 empty bands, 150 eV screening cutoff): 2 s on 4 vCPUs (Intel Xeon).", "Our DFT code, DD-RSH-CAM single point (2 atoms, 7×7×7 k-mesh): 3 s on 16 vCPUs (Intel Xeon).", "Our DFT code, DD-RSH-CAM's screened stand-in single point with band energies (2 atoms, 7×7×7 k-mesh, bands at 3 k-points): 5 s on 16 vCPUs (Intel Xeon).", "Our DFT code, r²SCAN single point (2 atoms, 6×6×6 k-mesh): 5 s on 4 vCPUs (Intel Xeon).", "Our DFT code, HSE06 single point with band energies (2 atoms, 7×7×7 k-mesh, bands at 3 k-points): 4 s on 16 vCPUs (Intel Xeon).", "Our DFT code, r²SCAN single point with band energies (2 atoms, 432 k-points, bands at 4 k-points): 5 s on 4 vCPUs (Intel Xeon).", "Our DFT code, r²SCAN DFPT Γ-point phonons, permittivity and Born charges with their ground state (2 atoms, 7×7×7 k-mesh, 12×12×12 k-mesh for the density and further k-points of its own for the field's response): 14 s on 4 vCPUs (Intel Xeon).", "pydefect, finite-size charge corrections, 17 runs: 2 to 4 s each on 4 vCPUs (AMD EPYC), summing to 45 s.", "Our DFT code, DD-RSH-CAM single point of the perfect supercell for the step to the valence-band top (54 atoms, 1 k-point): 14 s on 16 vCPUs (Intel Xeon).", "Our DFT code, DD-RSH-CAM single point with band edges for the step to the valence-band top (2 atoms, 576 k-points): 33 s on 16 vCPUs (Intel Xeon).", "Its runs, timed or not, include those on the perfect crystal, and the semilocal search for the defect's structures."]}}